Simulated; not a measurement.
{"formula": "MgSeO4", "space_group": "Pnma", "property": "large polarons", "method": {"name": "r²SCAN, by Fröhlich's model and Feynman's solution of it, from the band masses, the Born charges and the vibrations at Γ", "program": "dft", "known_error": "In our tests on six simple semiconductors and halides, the electrons' coupling lay within 20% of the value that follows from measurements in five (listed by Devreese, arXiv:cond-mat/0004497) and was half of it in CuCl (whose measured phonon we took from memory), and holes, edges of d or f bands and compounds of Pb, Bi or Po weren't tested."}, "notes": ["Spin–orbit coupling is left out. Where an edge is made of the levels of Se, other than s levels, it can change that carrier's mass severalfold, and the other values change with the mass.", "Masses are in electron masses, at the polar phonons' energy from each band edge, and α is the Fröhlich coupling. The model leaves out short-range forces, which can trap a carrier whatever its α.", "Here k is in the reciprocal vectors of the cell that is given.", "The remaining notes are on the crystal's structure and ground state.", "The gap in r²SCAN is typically 20 to 30% too narrow, by our tests."], "structure": {"cell": {"a": 9.035, "b": 6.712, "c": 4.918}, "sites": [["Mg", "4a", 0, 0, 0], ["Se", "4c", 0.1808, 0.25, 0.4756], ["O", "4c", 0.1219, 0.25, 0.7941], ["O", "4c", 0.3644, 0.25, 0.4444], ["O", "8d", 0.1247, 0.0467, 0.3281]], "relaxed_in": "r²SCAN", "starting_structure": "a calculated one from the Materials Project"}, "values": {"electron_frohlich_coupling": 2.75, "electron_polaron_binding_meV": 162, "electron_polaron_mass_m_e": 0.96, "hole_frohlich_coupling": 6.22, "hole_polaron_binding_meV": null, "hole_polaron_mass_m_e": null, "mean_longitudinal_polar_phonon_meV": 57}, "ground_state": {"method": "r²SCAN", "program": "dft", "energy_above_hull_meV_per_atom": 0, "magnetic_order": "none"}, "notes_on_the_results": {"notes": ["ε∞ is 2.78 and ε₀ is 7.72, and 1/ε∞ − 1/ε₀, as a mean over directions, is 0.229. The longitudinal polar modes that screen most lie between 26 and 121 meV. One mean stands for them only roughly.", "Electrons, at Γ: the conductivity mass is 0.55, and α uses ⟨√m⟩² = 0.55. Summed over the polar modes, α is 2.75, and with a mean phonon of 57 meV the length √(ħ/2mω) is 11.1 Å. The polaron is bound by 162 meV, and its mass is 0.96.", "Holes, at a point near k = (0, 0.42, 0): the conductivity mass is 2.5, and α uses ⟨√m⟩² = 2.8, over 2 bands. Summed over the polar modes, α is 6.22, and with a mean phonon of 56 meV the length √(ħ/2mω) is 4.9 Å. The polaron is bound by 393 meV, and its mass is 38. With the band's anisotropy, the coupling is taken to add to the polaron's mass as α = 7.05 would in a round band. The bands' mixing, which is left out, would make the polaron heavier. By direction and band, the masses run from about 1.6 to 8.8 or more, so one mass stands for them only roughly. The polaron's binding and mass count as no value, since so strongly coupled a carrier may well trap itself and hop, which a large polaron's model doesn't describe. Another valley at a point near k = (0, 0, 0.33), 0.15 eV further from the gap, is left out."]}, "run_times": {"this_property": ["r²SCAN DFPT Γ-point phonons, permittivity and Born charges with their ground state (24 atoms, 36 k-points, further k-points of its own for the field's response): 57 s on 16 vCPUs (AMD EPYC).", "r²SCAN single point with band energies, 2 runs (24 atoms, 36 k-points): 11 s (bands at 56 k-points) and 12 s (bands at 98 k-points) on 16 vCPUs (AMD EPYC).", "r²SCAN single point with band energies, 3 runs (24 atoms, 36 k-points, bands at 7 k-points): 14 to 17 s each on 4 vCPUs, summing to 47 s.", "Together these used 24 vCPU-minutes."]}}